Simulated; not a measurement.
{"formula": "KV(SO4)2", "space_group": "R-3", "property": "orbital make-up of the electronic states", "method": {"name": "r²SCAN+U (U = 1 eV on V), with Löwdin's projections of the states", "program": "our DFT code", "known_error": "In our tests on eleven compounds of Cr to Ni, VASP's U, which acts on other orbitals than our DFT code's, gave the d states 1 to 9 points more of the valence edge, in one made the lowest empty state another band's, and moved the d states' centre up by up to 0.4 eV and the anion's p down by up to 0.6 in the five where those were compared, while another choice of orbitals often changes a share by 10 to 60% of itself."}, "notes": ["Our DFT code projects the states on free atoms' orbitals, made orthogonal by Löwdin's method, and our own script averages over energy, so counts and shares are approximate.", "A shell's centre is the mean energy of the middle 80% of its filled states, over all its element's atoms, and its marks are the means around their 10% and 90% points. Its count includes its share of the bonds, so a formally empty shell has one too.", "What a shell has below the lowest energy that is counted, as in the 2s bands of N, O and F, is left out, so its count can be short.", "Energies are from the valence-band top, and states are counted down to −12 eV, or −17 for K 3p. A shell may have gaps between its marks, so its centre is a mean and needn't be a level. Weight in a distant band can pull a mark far out, and the centre too.", "The U lowers the filled states of the shell that it acts on and raises the empty ones, so these figures depend on its size.", "The shares of the highest filled and the lowest empty state are means over any states that are degenerate with them. Those within 0.3 eV can differ, since a flatter band nearby can outweigh that state.", "The rest of the states lies in shells that aren't named, such as most elements' outer s, or in no orbital, as between the atoms. Most metals' empty p shells aren't projected on, so their neighbours' counts and shares take in part of that weight.", "The remaining notes are on the crystal's structure and ground state.", "In our tests on oxides, the gap in r²SCAN with a U missed measured ones by 0.5 eV on average, and was about as often too wide as too narrow.", "r²SCAN+U can choose the wrong magnetic order, or give one to a crystal that really has none."], "caution": "The crystal's structure or ground state is in some doubt; see the notes after the results.", "values": {"filled_shells": {"K 3p": {"electrons_per_atom": 6.0, "centre_eV": -12.05, "lower_mark_eV": -12.1, "upper_mark_eV": -12.0}, "V 3d": {"electrons_per_atom": 3.0, "centre_eV": -2.14, "lower_mark_eV": -7.5, "upper_mark_eV": -0.1}, "S 3p": {"electrons_per_atom": 1.2, "centre_eV": -7.45, "lower_mark_eV": -8.4, "upper_mark_eV": -4.7}, "O 2p": {"electrons_per_atom": 4.9, "centre_eV": -4.18, "lower_mark_eV": -8.3, "upper_mark_eV": -1.7}}, "shares_within_0.3_eV_of_the_valence_band_top_percent": {"V 3d": 72, "O 2p": 25, "S 3p": 1, "the rest": 2}, "shares_within_0.3_eV_of_the_conduction_band_bottom_percent": {"V 3d": 84, "O 2p": 13, "S 3p": 1, "the rest": 2}, "shares_of_the_highest_filled_state_percent": {"V 3d": 69, "O 2p": 28, "the rest": 2}, "shares_of_the_lowest_empty_state_percent": {"V 3d": 87, "O 2p": 9, "S 3p": 2, "the rest": 2}, "other_spins_edge_below_the_valence_band_top_eV": 1.5, "other_spins_edge_above_the_conduction_band_bottom_eV": 1.31, "top_and_bottom_have_opposite_spins": false}, "structure": {"cell": {"a": 4.805, "c": 23.699}, "sites": [["K", "3a", 0, 0, 0], ["V", "3b", 0, 0, 0.5], ["S", "6c", 0, 0, 0.2381], ["O", "6c", 0, 0, 0.2993], ["O", "18f", 0.0287, 0.3902, 0.8834]], "relaxed_in": "r²SCAN+U (U = 1 eV on V)", "starting_structure": "a calculated one from the Materials Project"}, "ground_state": {"method": "r²SCAN+U", "program": "our DFT code", "energy_above_hull_meV_per_atom": 0, "magnetic_order": "ferromagnetic", "kind_of_order_is_decided_in_this_method": false}, "notes_on_the_results": {"notes": ["The highest energy at which K 3p holds most of the states is −11.99 eV, and the next band begins 0.90 eV above that.", "The remaining notes are on the crystal's structure and ground state.", "The magnetic order is undecided, since the lowest states are too close to rank with confidence.", "The electrons with a U may settle in several states, and this is the lowest that a search found in this cell."]}, "run_times": {"this_property": ["Our DFT code, r²SCAN+U single point with density of states (12 atoms, 6×6×6 k-mesh, 14×14×14 k-mesh for the density of states, spin-polarised): 40 s on 16 vCPUs (AMD EPYC)."]}}